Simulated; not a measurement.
{"formula": "Pd3CuSb", "space_group": "P2_1/m", "property": "plasma frequency and Fermi velocity", "method": {"name": "r²SCAN", "program": "The DFT code and BoltzTraP2 26.3.1", "known_error": "In our tests on 28 metals, its plasma frequencies missed the measured ones by 13% in the median and were mostly too high, most of all in the magnets Fe and FeSn, at 1.7 and 2.6 times the measured."}, "notes": ["BoltzTraP2 interpolated the bands from 996 irreducible k-points. The sums over the Fermi surface are at 300 K, without spin–orbit coupling. The plasma frequency is Drude's, unscreened. All electrons are taken to have one mean free path λ, which isn't calculated. Correlations that make electrons heavier are left out."], "structure": {"cell": {"a": 5.275, "b": 4.342, "c": 7.166, "beta": 108.92}, "sites": [["Pd", "2e", 0.1624, 0.25, 0.4888], ["Pd", "2e", 0.3144, 0.25, 0.9216], ["Pd", "2e", 0.7275, 0.25, 0.7289], ["Cu", "2e", 0.9714, 0.25, 0.1041], ["Sb", "2e", 0.6099, 0.25, 0.3029]], "relaxed_in": "r²SCAN", "starting_structure": "a calculated one from the Alexandria database"}, "values": {"plasma_frequency_eV": 4.3, "rms_fermi_velocity_1e5_m_per_s": 6.28, "resistivity_times_mean_free_path_1e-16_ohm_m2": 17.5, "lowest_plasma_frequency_eV": 3.7, "highest_plasma_frequency_eV": 5.02, "resistivity_times_mean_free_path_along_best_axis_1e-16_ohm_m2": 13.2, "resistivity_times_mean_free_path_along_worst_axis_1e-16_ohm_m2": 22.5}, "ground_state": {"method": "r²SCAN", "program": "dft", "energy_above_hull_meV_per_atom": 49, "magnetic_order": "none"}, "notes_on_the_results": {"notes": ["The plasma frequency is 5.02 eV along b, 4.09 at 17° from the normal to the bc plane and 3.70 at 17° from c, with a root mean square of 4.30. On their own k-mesh, these sums have 0.28 states per eV and atom at the Fermi level.", "The resistivity times λ is 13.2 × 10⁻¹⁶ Ω m² along b, 19.4 at 22° from [101] and 22.5 at 4° from [10−1], with a harmonic mean of 17.5."]}, "run_times": {"this_property": ["r²SCAN single point with band energies, 6 runs (10 atoms, 288 k-points): from 14 s (bands at 380 k-points) to 25 s (bands at 320 k-points) on 16 vCPUs, summing to 2.0 min.", "BoltzTraP2, band interpolation and Boltzmann transport, 3 runs (10 atoms, 7 bands): from 5 s (380 irreducible k-points) to 8 s (996 irreducible k-points) on 4 vCPUs (AMD EPYC), summing to 19 s.", "Together these used 33 vCPU-minutes."]}}